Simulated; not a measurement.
{"formula": "MgTa2N4", "space_group": "Cmcm", "property": "orbital make-up of the electronic states", "method": {"name": "r²SCAN, with Löwdin's projections of the states", "program": "our DFT code", "known_error": "In our tests on 61 crystals, our DFT code and VASP agreed within 0.05 eV on a centre and 1 point on a share nine times in ten, but another choice of orbitals often changes a share by 10 to 60% of itself, and typically moves a centre by 0.1 eV, or by 0.3 for an early metal's d and 0.7 for a metal's p."}, "notes": ["Our DFT code projects the states on free atoms' orbitals, made orthogonal by Löwdin's method, and our own script averages over energy, so counts and shares are approximate.", "A shell's centre is the mean energy of the middle 80% of its filled states, over all its element's atoms, and its marks are the means around their 10% and 90% points. Its count includes its share of the bonds, so a formally empty shell has one too.", "What a shell has below the lowest energy that is counted, as in the 2s bands of N, O and F, is left out, so its count can be short.", "Energies are from the valence-band top, and states are counted down to −12 eV. A shell may have gaps between its marks, so its centre is a mean and needn't be a level. Weight in a distant band can pull a mark far out, and the centre too.", "The shares of the highest filled and the lowest empty state are means over any states that are degenerate with them. Those within 0.3 eV can differ, since a flatter band nearby can outweigh that state.", "The rest of the states lies in shells that aren't named, such as most elements' outer s, or in no orbital, as between the atoms. Most metals' empty p shells aren't projected on, so their neighbours' counts and shares take in part of that weight.", "These states are calculated without spin–orbit coupling, which would split Ta 5d."], "values": {"filled_shells": {"Ta 5d": {"electrons_per_atom": 2.7, "centre_eV": -4.06, "lower_mark_eV": -5.8, "upper_mark_eV": -1.7}, "N 2p": {"electrons_per_atom": 4.3, "centre_eV": -3.06, "lower_mark_eV": -5.5, "upper_mark_eV": -0.9}}, "shares_within_0.3_eV_of_the_valence_band_top_percent": {"N 2p": 91, "Ta 5d": 6, "the rest": 3}, "shares_within_0.3_eV_of_the_conduction_band_bottom_percent": {"Ta 5d": 53, "N 2p": 37, "the rest": 10}, "shares_of_the_highest_filled_state_percent": {"N 2p": 96, "Ta 5d": 1, "the rest": 3}, "shares_of_the_lowest_empty_state_percent": {"Ta 5d": 53, "N 2p": 39, "the rest": 8}}, "structure": {"cell": {"a": 3.017, "b": 9.892, "c": 10.418}, "sites": [["Mg", "4c", 0, 0.1127, 0.25], ["Ta", "8f", 0, 0.3682, 0.0811], ["N", "4a", 0, 0, 0], ["N", "4c", 0, 0.4583, 0.25], ["N", "8f", 0, 0.2631, 0.6142]], "relaxed_in": "r²SCAN", "starting_structure": "a calculated one from the Alexandria database"}, "ground_state": {"method": "r²SCAN", "program": "our DFT code", "energy_above_hull_meV_per_atom": 89, "magnetic_order": "none"}, "notes_on_the_results": {"notes": ["The remaining notes are on the crystal's structure and ground state.", "At its size, the gap in r²SCAN is typically 20 to 40% too narrow, by our tests, and can be under half the real one."]}, "run_times": {"this_property": ["Our DFT code, r²SCAN single point with density of states (14 atoms, 300 k-points, 2,166-point k-mesh for the density of states): 23 s on 16 vCPUs (AMD EPYC)."]}}